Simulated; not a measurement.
{"formula": "KAuSe3", "space_group": "C2/c", "property": "Bader charges", "method": {"name": "r²SCAN+rVV10, with Bader's analysis of the density", "program": "our DFT code", "known_error": "In our tests on over 100 crystals, our DFT code's and VASP's mean charges of an element differed by 0.01 e in the median, and by about 0.3 e at most, in perchlorates, where our DFT code's match a calculation with all the electrons."}, "notes": ["Sites are numbered by element in the order of the structure's list, and are given only where an element's atoms differ by 0.05 e or more.", "A Bader charge is not an oxidation state: in a salt it's usually smaller, and in an alloy it also counts how the atoms share the space.", "Our own script averages the atoms' charges, and gives any maximum of the density on a bond between two like atoms of a non-metal or metalloid to those atoms.", "The values leave out spin–orbit coupling.", "The remaining notes are on the crystal's structure and ground state.", "The gap in r²SCAN+rVV10 is typically 20 to 30% too narrow, by our tests."], "values": {"mean_charges_e": {"K": 0.83, "Au": -0.06, "Se": -0.26}, "charges_of_unlike_sites_e": {"Se1": -0.19, "Se2": -0.29}, "mean_basin_volumes_Å3": {"K": 21.7, "Au": 28.7, "Se": 30.2}}, "structure": {"cell": {"a": 6.586, "b": 11.648, "c": 7.527, "beta": 102.12}, "sites": [["K", "4e", 0, 0.1629, 0.25], ["Au", "4e", 0, 0.4404, 0.25], ["Se", "4e", 0, 0.7994, 0.25], ["Se", "8f", 0.2547, 0.4262, 0.0611]], "relaxed_in": "r²SCAN+rVV10", "starting_structure": "a calculated one, made by putting other elements into a structure from the Materials Project or the Crystallography Open Database and relaxing it with the learned potential PET-OMat"}, "ground_state": {"method": "r²SCAN+rVV10", "program": "our DFT code", "energy_above_hull_meV_per_atom": 47, "magnetic_order": "none"}, "run_times": {"this_property": ["Our DFT code, r²SCAN+rVV10 single point with Bader charges (10 atoms, 180 k-points): 11 s on 16 vCPUs (Intel Xeon)."]}}